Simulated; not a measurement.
{"formula": "Cd4BeS5", "space_group": "I-4", "property": "band gap under pressure", "method": {"name": "r²SCAN, from cells of slightly less and more volume with the shape and atoms relaxed, at 0 K", "program": "dft", "known_error": "In our tests of r²SCAN on nine mostly stiff crystals without moments, the gap's dE/d ln V was on average 1.0 eV from the measured one and its dE/dP 7 meV per GPa, though a soft crystal's error per GPa can be many times that."}, "notes": ["The remaining notes are on the crystal's structure and ground state.", "The gap in r²SCAN is typically 20 to 30% too narrow, by our tests."], "structure": {"cell": {"a": 8.922, "c": 5.691}, "sites": [["Cd", "8g", 0.1045, 0.2902, 0.4999], ["Be", "2a", 0, 0, 0], ["S", "2c", 0, 0.5, 0.25], ["S", "8g", 0.0837, 0.8217, 0.786]], "relaxed_in": "r²SCAN", "starting_structure": "a calculated one, made by putting other elements into a structure from the Materials Project or the Crystallography Open Database and relaxing it with the learned potential PET-OMat"}, "values": {"gap_slope_with_pressure_meV_per_GPa": 42.6, "gap_slope_with_log_volume_eV": -2.83, "least_direct_gap_slope_with_log_volume_eV": -2.83, "hydrostatic_bulk_modulus_GPa": 66.3}, "ground_state": {"method": "r²SCAN", "program": "dft", "energy_above_hull_meV_per_atom": 25, "band_gap_eV": 2.04, "magnetic_order": "none"}, "notes_on_the_results": {"notes": ["With 2% less and more volume (steps of 0.02 in ln V), and the shape and atoms relaxed, the pressure changes by +1.38 and −1.27 GPa, which is a bulk modulus of 66.3 GPa. Each 1% of volume changes a by 0.35% and c by 0.30%.", "The r²SCAN gap changes by +56 meV when squeezed and by −57 meV when stretched, so dE/d ln V is −2.83 eV and dE/dP is 42.6 meV per GPa.", "The gap stays direct, so the least direct gap has nearly the same slope."]}, "run_times": {"this_property": ["r²SCAN relaxation in a fixed cell, 5 runs (10 atoms, 180 k-points): from 7 s (1 step) to 12 s (3 steps) on 16 vCPUs (AMD EPYC), summing to 47 s.", "r²SCAN single point with band energies, 3 runs (10 atoms, 45 k-points, bands at 26 k-points): 10 to 13 s each on 4 vCPUs (AMD EPYC), summing to 35 s.", "Together these used 15 vCPU-minutes."]}}